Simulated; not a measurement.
{"formula": "C4H4MnN8O2", "space_group": "P2_1/c", "property": "magnetocrystalline anisotropy and orbital moments", "method": {"name": "r²SCAN with spin–orbit coupling, in the projected form, by second variation, without the spins' canting", "program": "dft", "known_error": "On insulators with first-row d³ or high-spin d⁵ ions in our tests, it missed the measured anisotropy by up to 0.35 meV per magnetic atom. On eight of those in the DFT code, second variation missed by up to 0.13 meV, which was half of that crystal's measured value, and gave the wrong sign for one with a tiny anisotropy. r²SCAN has no unique form for spins that can tilt. On 60 random magnets with small cells, in the DFT code but with older PAW data and coarser k-meshes, the spin–orbit part in its multicollinear form, which we trust less, differed from the projected form's by a median of 21%, and had the other sign for 6."}, "notes": ["The anisotropy is for 0 K, and includes the dipolar energy.", "The remaining notes are on the crystal's structure and ground state.", "r²SCAN makes azides too stable beside N₂. So an azide can seem stable though the real one would release energy by giving off N₂.", "Without a U, the gap in r²SCAN+rVV10 of a compound with moments on an open d shell can be several times too narrow.", "r²SCAN+rVV10 can choose the wrong magnetic order, or give one to a crystal that really has none."], "caution": "Some of these results are doubtful; see the notes after them.", "values": {"anisotropy_constant_MJ_per_m3": 0.02, "anisotropy_energy_meV_per_magnetic_atom": 0.025, "easy_axis": "[1 0 −2]", "hard_axis": "[1 0 0.59]", "direction_is_clear_of_the_known_error": false}, "structure": {"cell": {"a": 6.268, "b": 9.947, "c": 6.425, "beta": 99.32}, "sites": [["Mn", "2a", 0, 0, 0], ["C", "4e", 0.372, 0.1101, 0.495], ["C", "4e", 0.4761, 0.0618, 0.6832], ["O", "4e", 0.2935, 0.0936, 0.1333], ["N", "4e", 0.0165, 0.6409, 0.7519], ["N", "4e", 0.097, 0.7463, 0.7926], ["N", "4e", 0.1748, 0.6482, 0.3376], ["N", "4e", 0.3961, 0.0484, 0.3125], ["H", "4e", 0.2685, 0.1973, 0.4837], ["H", "4e", 0.4606, 0.1047, 0.8346]], "relaxed_in": "r²SCAN+rVV10", "starting_structure": "a measured one from the Crystallography Open Database"}, "ground_state": {"method": "r²SCAN+rVV10", "program": "dft", "energy_above_hull_meV_per_atom": 520, "magnetic_order": "antiferromagnetic"}, "notes_on_the_results": {"notes": ["In the calculated order, spins are opposed in all of the Mn–Mn pairs at 5.92 Å and in all at 6.27 Å. The real crystal's pattern can be another.", "Spin–orbit coupling is added to the collinear state by second variation. In r²SCAN the spin moments within atomic spheres are Mn ±3.99 μB. Without spin–orbit coupling, and on a rough k-mesh, the gap is about 1.1 eV.", "The easiest direction comes out as [1 0 −2]. Spins along b cost 0.0247 meV per magnetic atom more, and along [1 0 0.59], the hardest, 0.0515. The barrier between the first two is K = 0.0200 MJ/m³. K is less than semilocal functionals usually miss by in an insulator, so which direction is easier isn't settled.", "In meV per magnetic atom, the energy along b less that along [1 0 −2] is made of +0.0122 from spin–orbit coupling in second variation and +0.0125 from the dipolar fields between the atoms (without a sample's shape). Half the change in each element's spin–orbit energy is Mn +0.0189, C −0.0001, O −0.0001, N −0.0067, H +0.0000. That splits what two elements cause together equally between them, and would add up to the first part if second order were exact.", "Orbital moments projected on orthogonalised (Löwdin) atomic orbitals are all under 0.002 μB.", "The dipolar part is summed over the spin density of the run without spin–orbit coupling. It leaves out each atom's field on itself, taking an atom to be all the points that lie nearest to it. With touching spheres as the atoms, it would be +0.0171 meV per magnetic atom, in place of +0.0125.", "In its projected form, r²SCAN sees the spin density only along the direction that is being tested, so a tilt of the spins away from that direction has no exchange field. Symmetry lets the spins cant when they lie along some of these directions. The projected form leaves out the energy of that canting, which can exceed the whole anisotropy, and reverse its sign. Second variation in the multicollinear form, which includes canting but can also give an ion a false anisotropy, above all one of spin ½, would make the whole energy along b less that along [1 0 −2] +0.0239 meV per magnetic atom, in place of +0.0247.", "The finest k-mesh has 128 points, with a smearing of 0.05 eV. The directions are compared by their free energies at that smearing. The PAW data and the cutoff, of 594 eV, are the defaults of the DFT code."]}, "run_times": {"this_property": ["r²SCAN single point (76 atoms, 16 k-points, spin-polarised): 24 s on 16 vCPUs (Intel Xeon).", "NumPy and SciPy, dipolar sum over the spin density: 49 s on 16 vCPUs (Intel Xeon).", "r²SCAN single point with force-theorem magnetic anisotropy, continued from the converged state, 3 runs (76 atoms, 16 k-points, spin-polarised): from 60 s to 4.5 min (128-point k-mesh for the non-self-consistent bands) on 16 vCPUs (Intel Xeon), summing to 8.8 min.", "Together these used 2.7 vCPU-hours."]}}